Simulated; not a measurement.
{"formula": "NiTi2O2(PO4)2", "space_group": "P2_1/c", "property": "band gap and magnetic moments under pressure", "method": {"name": "r²SCAN+U (U = 2.4 eV on Ni and 1.4 eV on Ti), from cells of slightly less and more volume with the shape and atoms relaxed, at 0 K", "program": "dft", "known_error": "In our tests of r²SCAN on nine mostly stiff crystals without moments, the gap's dE/d ln V was on average 1.0 eV from the measured one and its dE/dP 7 meV per GPa, though a soft crystal's error per GPa can be many times that, and those tests say nothing of a magnet's slopes."}, "notes": ["The remaining notes are on the crystal's structure and ground state.", "In our tests on oxides of divalent Mn or Ni, the gap in r²SCAN with a U was mostly too narrow, by up to 1.8 eV.", "r²SCAN+U can choose the wrong magnetic order, or give one to a crystal that really has none."], "caution": "Some of these results are doubtful; see the notes after them.", "structure": {"cell": {"a": 7.354, "b": 7.355, "c": 7.299, "beta": 119.21}, "sites": [["Ni", "2a", 0, 0, 0], ["Ti", "4e", 0.2641, 0.2229, 0.79], ["P", "4e", 0.246, 0.6252, 0.9947], ["O", "4e", 0.0589, 0.7456, 0.408], ["O", "4e", 0.2196, 0.0014, 0.3147], ["O", "4e", 0.2285, 0.1605, 0.0015], ["O", "4e", 0.2565, 0.511, 0.1751], ["O", "4e", 0.4433, 0.739, 0.0737]], "relaxed_in": "r²SCAN+U (U = 2.4 eV on Ni and 1.4 eV on Ti)", "starting_structure": "a calculated one from the Materials Project"}, "values": {"gap_slope_with_pressure_meV_per_GPa": null, "gap_slope_with_log_volume_eV": null, "least_direct_gap_slope_with_log_volume_eV": 2.67, "log_moment_slope_with_log_volume": -0.01, "hydrostatic_bulk_modulus_GPa": 107}, "ground_state": {"method": "r²SCAN+U", "program": "dft", "energy_above_hull_meV_per_atom": 0, "band_gap_eV": 3.51, "magnetic_order": "ferromagnetic", "kind_of_order_is_decided_in_this_method": false}, "notes_on_the_results": {"notes": ["With 2% less and more volume (steps of 0.02 in ln V), and the shape and atoms relaxed, in the same magnetic order, the pressure changes by +2.21 and −2.08 GPa, which is a bulk modulus of 107 GPa. Each 1% of volume changes a by 0.20%, b by 0.46% and c by 0.45%, and the angles too.", "The r²SCAN+U gap changes by −58 meV when squeezed and by +41 meV when stretched. Those make no single slope, as the top of the valence bands moves to another k-point when stretched. The squeezed side alone gives a dE/d ln V of 2.92 eV and the stretched side 2.05, and neither counts as a result.", "The least direct gap changes by −57 meV when squeezed and by +50 meV when stretched, so its dE/d ln V is 2.67 eV and its dE/dP is −24.9 meV per GPa.", "The integral of the spin density's size, which is 0.14 μB per atom, changes by 0.00% when squeezed and by −0.02% when stretched, so d ln m/d ln V is −0.01. The net moment doesn't change.", "The remaining notes are on the crystal's structure and ground state.", "The magnetic order is undecided, since the lowest states are too close to rank with confidence."]}, "run_times": {"this_property": ["r²SCAN+U relaxation in a fixed cell, 9 runs (30 atoms, 5×5×5 k-mesh, spin-polarised): from 50 s (3 steps) to 2.3 min (6 steps) on 16 vCPUs (AMD EPYC), summing to 12 min.", "r²SCAN+U single point with band energies, 3 runs (30 atoms, 5×5×5 k-mesh, spin-polarised): from 32 s to 74 s (both of those: bands at 55 k-points) on 16 vCPUs (AMD EPYC), summing to 2.5 min.", "Together these used 3.9 vCPU-hours."]}}